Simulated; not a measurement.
{"material": "HfO2 with Ni on 3.12% of the cation sites and compensating vacancies on 1.56% of the O sites, stress-free", "series": ["HfO2 with 1 X on cation sites and 1 anion vacancy, in a cell of 32 formula units, stress-free: the element X changes", "HfO2 with n Ni on cation sites and n anion vacancies, in a cell of 32 formula units, stress-free: the number n changes", "Fluorite oxides with 1 Ni on cation sites and 1 anion vacancy, in a cell of 32 formula units, stress-free: the host changes"], "method": "Plane-wave PAW DFT in our DFT code, with static nuclei, in a neutral periodic cell of 32 formula units, Hf31NiO63. Structures were searched with the learned potential PET-MAD, which also proposed the steps, and relaxed on r²SCAN+rVV10's forces at the k-point (¼, ¼, ¼). Values in r²SCAN, PBEsol and LDA are each relaxed again in that functional, on its own lattice, and HSE06's are single points on the r²SCAN+rVV10 structures. Energies, gaps and charges are taken on four k-points that include Γ, after a search for lower electronic states, which also tries spin in the main method, and in the others if the gap is narrow. A gap is between the last filled and the first empty level there, a defect's included. The smooth cutoff is centred at 570 eV, or 510 eV in HSE06. The cell's edges are free and its angles held, but for the monoclinic phase's own. The polar phase's long axis is a, its polar and spacer layers alternate along b, and its polar axis is c. Space groups are those of the pure oxides. Each phase was tested for a plateau by relaxing its atoms further, towards 0.001 eV/Å, and then its cell if they moved, and any fall of over 0.5 meV per formula unit was kept. The cations are in one fixed quasi-random arrangement. The moments of Ni start high and parallel, and there is no Hubbard U. Coordinations are Hoppe's effective ones, with their weighted bond lengths. PET-MAD tried each compensating vacancy or guest anion on each site in turn, separately in each stress-free phase. The search for the tetragonal phase leans against forms in which Hf and Zr lose their eighth bond, and of two searches for a sevenfold phase, one that keeps it whole is preferred to one that half collapses. Two cells' levels are lined up by the mean electrostatic potential at their O atoms. There is no vibrational, surface or interface energy.", "known_errors": ["The checks against measurements give mean differences, for r²SCAN+rVV10 unless another method is named. Our marks were set beforehand. A value's is in brackets, and changes between compositions or stresses have to be within 50% of their size, with 80% going the right way.", "The polar phase's lattice constants, against measured ones of HfO2 with Ce, Y or Zr and of ZrO2: 0.6% off on 16 values (mark 1%). This met our marks.", "The HSE06 gap, against a film of Hf0.5Zr0.5O2: 6% too high on 1 value (mark 10%). This met our marks.", "The tetragonal phase's energy over the monoclinic's at 0 K, against the heats of that change in hot HfO2 and ZrO2: 28% too high on 2 values (mark 30%); the change is 98% off. This missed our marks.", "Whether the dopants with which one lab found a high remanent polarisation (Y, La, Sr, Ba, Nd, Sm and Er) favour polar over monoclinic HfO2, at 6.25%, more than those with a low one (Al, Ga, In, Mg, Co and Ni): 42 of 42 pairs go the right way. This met our marks. The order within either group wasn't tested.", "Which way HfO2's phases move with more Y, Sr, Ba, Mg or Ce, against experiment: 5 of 6 go the right way. This met our marks. The wrong one is Mg's.", "Other dopants weren't checked, nor the effects of vacancies or strain.", "VASP's r²SCAN+rVV10 differs by 6% on 23 energies (of 36 meV per formula unit on average).", "In undoped crystals, on 33 energies (of 47 meV per formula unit on average), the differences from the RPA are 6% for r²SCAN+rVV10, 33% for r²SCAN, 13% for PBEsol, 35% for LDA and 50% for HSE06.", "A doped cell's stress-free phases are searched twice, the second time harder. So a lower form may remain.", "Another quasi-random arrangement of the dopants changed 84 energies between phases by 24% on average, and 28 meV per formula unit at most."], "doubts": ["Some of these results are doubtful; see the notes after them."], "energy_over_the_polar_phase_meV_per_formula_unit": {"monoclinic (P2₁/c)": {"r²SCAN+rVV10": -39.2, "r²SCAN": -55.2, "PBEsol": -52.8, "HSE06": -63.7, "methods_agree_on_the_sign": "yes"}, "antipolar orthorhombic (Pbca)": {"r²SCAN+rVV10": -11.8, "r²SCAN": -7.9, "PBEsol": -8.1, "HSE06": -5.3, "methods_agree_on_the_sign": "yes"}, "tetragonal (P4₂/nmc)": {"r²SCAN+rVV10": 58.7, "r²SCAN": 60.2, "PBEsol": 55.1, "HSE06": 56.5, "methods_agree_on_the_sign": "yes"}, "non-polar orthorhombic (Pbcn)": {"r²SCAN+rVV10": 75.9, "r²SCAN": 32.9, "PBEsol": 72.6, "HSE06": 9.8, "methods_agree_on_the_sign": "yes"}}, "lowest_of_these": {"r²SCAN+rVV10": "monoclinic", "r²SCAN": "monoclinic", "PBEsol": "monoclinic", "LDA": "monoclinic", "HSE06": "monoclinic"}, "changes": {"from": "HfO2, stress-free", "the monoclinic (P2₁/c) phase's energy over the polar phase's, in meV per formula unit": {"r²SCAN+rVV10": 5.0, "r²SCAN": 6.5, "PBEsol": 8.0, "HSE06": 5.6, "methods_agree_on_the_sign": "yes"}, "the antipolar orthorhombic (Pbca) phase's energy over the polar phase's, in meV per formula unit": {"r²SCAN+rVV10": 8.0, "r²SCAN": 8.1, "PBEsol": 8.6, "HSE06": 8.1, "methods_agree_on_the_sign": "yes"}, "the tetragonal (P4₂/nmc) phase's energy over the polar phase's, in meV per formula unit": {"r²SCAN+rVV10": -22.6, "r²SCAN": -22.5, "PBEsol": -20.2, "HSE06": -20.7, "methods_agree_on_the_sign": "yes"}, "the non-polar orthorhombic (Pbcn) phase's energy over the polar phase's, in meV per formula unit": {"r²SCAN+rVV10": 10.0, "r²SCAN": 12.5, "PBEsol": 10.0, "HSE06": 13.9, "methods_agree_on_the_sign": "yes"}, "the polar phase's gap, in eV": {"r²SCAN+rVV10": -2.32, "r²SCAN": -2.27, "PBEsol": -3.18, "LDA": -3.46, "HSE06": -1.55, "methods_agree_on_the_sign": "yes"}, "the polar phase's last filled and first empty levels, in eV": {"HSE06": [0.4, -1.15]}}, "phases": {"polar orthorhombic (Pca2₁)": {"search": "PET-MAD relaxed 91 starts, of which 91 kept this phase, and r²SCAN+rVV10 refined 8.", "r²SCAN+rVV10": {"a_b_c_A": [5.228, 5.014, 5.055], "volume_per_cation_site_A3": 33.12, "by_element": {"Ni": {"coordination": 4.8, "bond_A": 2.037, "bader_charge_e": 1.28}, "Hf": {"coordination": 6.7, "bond_A": 2.127, "bader_charge_e": 2.73}, "O": {"coordination": 3.4, "bond_A": 2.124, "bader_charge_e": -1.36}}, "mean_anion_shifts_from_fluorite_A": {"tetragonal_along_a": 0.347, "polar_along_c": 0.27, "antipolar_along_c": 0.279}, "moment_muB": 2.0, "rms_shift_from_the_pure_phase_A": 0.09}, "r²SCAN": {"a_b_c_A": [5.244, 5.027, 5.07]}, "PBEsol": {"a_b_c_A": [5.225, 5.014, 5.053]}, "LDA": {"a_b_c_A": [5.178, 4.973, 5.008]}, "gap_eV": {"r²SCAN+rVV10": 2.66, "r²SCAN": 2.71, "PBEsol": 1.2, "LDA": 0.91, "HSE06": 4.59}, "lowest_sites_found": [{"what": "anion vacancy", "bonded_sites": ["Hf", "Hf", "Ni"], "nearest_dopant_A": 2.0}]}, "monoclinic (P2₁/c)": {"search": "PET-MAD relaxed 91 starts, of which 91 kept this phase, and r²SCAN+rVV10 refined 4.", "r²SCAN+rVV10": {"a_b_c_A": [5.266, 5.093, 5.17], "angles_deg": [90.0, 90.0, 99.3], "volume_per_cation_site_A3": 34.21, "by_element": {"Ni": {"coordination": 5.2, "bond_A": 2.082, "bader_charge_e": 1.3}, "Hf": {"coordination": 6.7, "bond_A": 2.122, "bader_charge_e": 2.72}, "O": {"coordination": 3.4, "bond_A": 2.122, "bader_charge_e": -1.36}}, "moment_muB": 2.0}, "r²SCAN": {"a_b_c_A": [5.294, 5.114, 5.17], "angles_deg": [90.0, 90.0, 99.5]}, "PBEsol": {"a_b_c_A": [5.272, 5.097, 5.167], "angles_deg": [90.0, 90.0, 99.7]}, "LDA": {"a_b_c_A": [5.217, 5.049, 5.132], "angles_deg": [90.0, 90.0, 99.7]}, "gap_eV": {"r²SCAN+rVV10": 2.38, "r²SCAN": 2.41, "PBEsol": 0.83, "LDA": 0.54, "HSE06": 4.64}, "last_filled_and_first_empty_levels'_shifts_from_the_polar_phase_eV": {"HSE06": [-0.14, -0.08]}, "lowest_sites_found": [{"what": "anion vacancy", "bonded_sites": ["Hf", "Hf", "Ni"], "nearest_dopant_A": 2.1}]}, "antipolar orthorhombic (Pbca)": {"search": "PET-MAD relaxed 91 starts, of which 91 kept this phase, and r²SCAN+rVV10 refined 13.", "r²SCAN+rVV10": {"a_b_c_A": [5.214, 4.986, 5.058], "volume_per_cation_site_A3": 32.88, "by_element": {"Ni": {"coordination": 5.2, "bond_A": 2.083, "bader_charge_e": 1.29}, "Hf": {"coordination": 6.8, "bond_A": 2.13, "bader_charge_e": 2.73}, "O": {"coordination": 3.4, "bond_A": 2.127, "bader_charge_e": -1.36}}, "moment_muB": 2.0}, "r²SCAN": {"a_b_c_A": [5.224, 5.002, 5.074]}, "PBEsol": {"a_b_c_A": [5.213, 4.987, 5.058]}, "LDA": {"a_b_c_A": [5.171, 4.944, 5.012]}, "gap_eV": {"r²SCAN+rVV10": 2.55, "r²SCAN": 2.59, "PBEsol": 1.09, "LDA": 0.79, "HSE06": 4.7}, "last_filled_and_first_empty_levels'_shifts_from_the_polar_phase_eV": {"HSE06": [-0.15, -0.03]}, "lowest_sites_found": [{"what": "anion vacancy", "bonded_sites": ["Hf", "Hf", "Ni"], "nearest_dopant_A": 2.0}]}, "tetragonal (P4₂/nmc)": {"search": "PET-MAD relaxed 91 starts, of which 91 kept this phase, and r²SCAN+rVV10 refined 12.", "r²SCAN+rVV10": {"a_b_c_A": [5.158, 5.057, 5.058], "volume_per_cation_site_A3": 32.98, "by_element": {"Ni": {"coordination": 4.6, "bond_A": 2.035, "bader_charge_e": 1.3}, "Hf": {"bond_A": 2.129, "bader_charge_e": 2.73}, "O": {"coordination": 3.3, "bond_A": 2.129, "bader_charge_e": -1.37}}, "moment_muB": 2.0, "rms_shift_from_the_pure_phase_A": 0.25, "share_of_Hf_and_Zr_with_eight_bonds_of_those_that_vacancies_allow": 0.55}, "r²SCAN": {"a_b_c_A": [5.179, 5.071, 5.071]}, "PBEsol": {"a_b_c_A": [5.153, 5.056, 5.057]}, "LDA": {"a_b_c_A": [5.095, 5.009, 5.011]}, "gap_eV": {"r²SCAN+rVV10": 3.09, "r²SCAN": 3.15, "PBEsol": 1.5, "LDA": 1.14, "HSE06": 5.16}, "last_filled_and_first_empty_levels'_shifts_from_the_polar_phase_eV": {"HSE06": [0.08, 0.65]}, "lowest_sites_found": [{"what": "anion vacancy", "bonded_sites": ["Hf", "Hf", "Hf", "Ni"], "nearest_dopant_A": 2.1}]}, "non-polar orthorhombic (Pbcn)": {"search": "PET-MAD relaxed 91 starts, of which 91 kept this phase, and r²SCAN+rVV10 refined 6.", "r²SCAN+rVV10": {"a_b_c_A": [5.693, 4.906, 5.201], "volume_per_cation_site_A3": 36.31, "by_element": {"Ni": {"coordination": 4.9, "bond_A": 2.023, "bader_charge_e": 1.3}, "Hf": {"coordination": 5.8, "bond_A": 2.077, "bader_charge_e": 2.73}, "O": {"coordination": 2.9, "bond_A": 2.076, "bader_charge_e": -1.37}}, "moment_muB": 2.0}, "r²SCAN": {"a_b_c_A": [5.728, 4.905, 5.222]}, "PBEsol": {"a_b_c_A": [5.699, 4.907, 5.198]}, "LDA": {"a_b_c_A": [5.6, 4.897, 5.136]}, "gap_eV": {"r²SCAN+rVV10": 2.53, "r²SCAN": 2.59, "PBEsol": 1.11, "LDA": 0.69, "HSE06": 4.46}, "last_filled_and_first_empty_levels'_shifts_from_the_polar_phase_eV": {"HSE06": [0.09, -0.04]}, "lowest_sites_found": [{"what": "anion vacancy", "bonded_sites": ["Hf", "Hf", "Ni"], "nearest_dopant_A": 2.0}]}}, "r²SCAN+rVV10_structure_of_the_polar_phase": {"cell_A": [[10.456, 0.0, 0.0], [0.0, 10.028, 0.0], [0.0, 0.0, 10.109]], "fractional_positions": {"Ni": "0.0409 0.0211 0.0270", "Hf": "0.0169 0.0090 0.4968; 0.9851 0.2390 0.2453; 0.9832 0.2387 0.7512; 0.0156 0.5131 0.0008; 0.0168 0.5040 0.4963; 0.9838 0.7422 0.2516; 0.9884 0.7344 0.7327; 0.2341 0.0090 0.2515; 0.2264 0.0096 0.7552; 0.2648 0.2416 0.9976; 0.2659 0.2397 0.5002; 0.2333 0.5096 0.2481; 0.2331 0.5070 0.7504; 0.2635 0.7459 0.9984; 0.2675 0.7424 0.4999; 0.5167 0.0106 0.9987; 0.5175 0.0101 0.4988; 0.4836 0.2412 0.2496; 0.4828 0.2393 0.7477; 0.5106 0.5058 0.0003; 0.5162 0.5082 0.5011; 0.4816 0.7416 0.2510; 0.4816 0.7427 0.7495; 0.7381 0.0114 0.2438; 0.7358 0.0110 0.7467; 0.7689 0.2397 0.9970; 0.7677 0.2407 0.4976; 0.7339 0.5043 0.2518; 0.7334 0.5078 0.7531; 0.7483 0.7376 0.0102; 0.7640 0.7418 0.5001", "O": "0.1397 0.1512 0.1315; 0.1179 0.1469 0.3766; 0.1318 0.1434 0.6251; 0.1202 0.1557 0.8752; 0.0651 0.4138 0.1789; 0.1847 0.4099 0.4290; 0.0664 0.4105 0.6787; 0.1846 0.4167 0.9336; 0.1308 0.6501 0.1237; 0.1174 0.6447 0.3742; 0.1333 0.6433 0.6214; 0.1114 0.6491 0.8718; 0.0656 0.9136 0.1973; 0.1868 0.9123 0.4349; 0.0632 0.9100 0.6795; 0.1694 0.9085 0.9315; 0.3858 0.1053 0.1236; 0.3684 0.1052 0.3748; 0.3824 0.1042 0.6243; 0.3661 0.1032 0.8748; 0.3177 0.3415 0.1803; 0.4347 0.3385 0.4323; 0.3160 0.3398 0.6807; 0.4328 0.3388 0.9277; 0.3807 0.6063 0.1249; 0.3668 0.6049 0.3750; 0.3830 0.6054 0.6250; 0.3628 0.6073 0.8751; 0.3172 0.8413 0.1791; 0.4343 0.8401 0.4303; 0.3132 0.8392 0.6838; 0.4330 0.8420 0.9300; 0.6348 0.1446 0.1225; 0.6191 0.1444 0.3719; 0.6325 0.1465 0.6225; 0.6138 0.1441 0.8735; 0.5657 0.4091 0.1802; 0.6830 0.4099 0.4305; 0.5671 0.4118 0.6832; 0.6846 0.4150 0.9327; 0.6274 0.6409 0.1294; 0.6159 0.6451 0.3768; 0.6344 0.6447 0.6281; 0.6099 0.6443 0.8784; 0.5715 0.9055 0.1745; 0.6854 0.9103 0.4266; 0.5666 0.9100 0.6783; 0.6942 0.9104 0.9285; 0.8874 0.1078 0.1175; 0.8692 0.1036 0.3704; 0.8830 0.1053 0.6192; 0.8587 0.1164 0.8643; 0.8170 0.3385 0.1801; 0.9332 0.3385 0.4265; 0.8153 0.3423 0.6759; 0.9289 0.3533 0.9226; 0.8782 0.6045 0.1239; 0.8654 0.6052 0.3748; 0.8832 0.6008 0.6235; 0.8668 0.6411 0.8770; 0.8209 0.8414 0.1723; 0.9345 0.8359 0.4348; 0.8197 0.8401 0.6821"}}, "notes_on_the_results": {"doubts": ["The cell that is listed as tetragonal is so only on average. It has distorted with the cell's own period, and only 55% of the Hf and Zr that could have eight bonds keep them. An undistorted tetragonal phase would lie higher."]}, "run_times": ["one phase's search with PET-MAD, and its r²SCAN+rVV10 relaxations in our DFT code, 10 runs (95 atoms): 779 to 2,348 s each on 8 vCPUs (AMD EPYC).", "tighter r²SCAN+rVV10 relaxations of the phases in our DFT code, 6 runs (95 atoms): 152 to 1,064 s each on 8 vCPUs (AMD EPYC, Intel Xeon).", "r²SCAN+rVV10 single points in our DFT code, with a search for lower electronic states and Bader charges (95 atoms): 872 s on 16 vCPUs (AMD EPYC).", "the phases, bands and saddle relaxed again in r²SCAN, in our DFT code, with steps from PET-MAD (95 atoms): 4,730 s on 8 vCPUs (AMD EPYC).", "tighter r²SCAN relaxations of the phases in our DFT code (95 atoms): 1,051 s on 8 vCPUs (AMD EPYC).", "r²SCAN single points in our DFT code, with a search for lower electronic states (95 atoms): 1,044 s on 16 vCPUs (AMD EPYC).", "the phases, bands and saddle relaxed again in PBEsol, in our DFT code, with steps from PET-MAD (95 atoms): 4,160 s on 8 vCPUs (AMD EPYC).", "tighter PBEsol relaxations of the phases in our DFT code (95 atoms): 2,288 s on 8 vCPUs (Intel Xeon).", "PBEsol single points in our DFT code, with a search for lower electronic states (95 atoms): 851 s on 16 vCPUs (Intel Xeon).", "the phases, bands and saddle relaxed again in LDA, in our DFT code, with steps from PET-MAD (95 atoms): 4,687 s on 8 vCPUs (AMD EPYC).", "tighter LDA relaxations of the phases in our DFT code (95 atoms): 1,509 s on 8 vCPUs (Intel Xeon).", "LDA single points in our DFT code, with a search for lower electronic states (95 atoms): 827 s on 16 vCPUs (AMD EPYC).", "HSE06 single points in our DFT code, with a search for lower electronic states (95 atoms): 23,436 s on 16 vCPUs (Intel Xeon Platinum 8488C).", "r²SCAN+rVV10 single points in our DFT code, with a search for lower electronic states (95 atoms): 356 s on 16 vCPUs (Intel Xeon).", "HSE06 single points in our DFT code, with a search for lower electronic states (95 atoms): 255 s on one H100."]}